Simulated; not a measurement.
{"formula": "Cs2Pa3IrO12", "space_group": "C2/m", "property": "band gap", "method": {"name": "HSE06, without phonons or spin–orbit coupling", "program": "The DFT code (and the DFT code for the ground state's spin–orbit coupling)", "known_error": "In our one test on a magnet of a 4d or 5d metal HSE06's gap was about 2 eV wider than the measured one, and in 44 magnetic insulators of 3d metals it missed by 0.7 eV on average."}, "notes": ["Whether the gap is direct is judged in the zone of the magnetic cell, which is 4 times as large as the crystal's primitive cell and folds its bands.", "Spin–orbit coupling, which is left out, may narrow this gap, as it does those of UO₃'s forms by 0.4 to 1.0 eV (Wei et al., 2025).", "Without it, HSE06's gaps for four of those are 0.3 to 1.3 eV wider than the measured ones.", "An atomic sphere holds only a third to three quarters of a 4d or 5d ion's spin.", "The remaining notes are on the crystal's structure and ground state.", "Few compounds of Pa have been made, so a missing competing phase is likelier than usual.", "The magnetic orders were compared without spin–orbit coupling, which is strong on Ir, and can change which is lowest.", "r²SCAN can choose the wrong magnetic order, or give one to a crystal that really has none."], "caution": "Some of these results are doubtful; see the notes after them.", "structure": {"cell": {"a": 13.43, "b": 8.06, "c": 7.832, "beta": 124.3}, "sites": [["Cs", "4i", 0.3503, 0, 0.0668], ["Pa", "2a", 0, 0, 0], ["Pa", "4f", 0.25, 0.25, 0.5], ["Ir", "2c", 0, 0, 0.5], ["O", "4i", 0.0521, 0, 0.7849], ["O", "4i", 0.3171, 0, 0.573], ["O", "8j", 0.1139, 0.1639, 0.565], ["O", "8j", 0.1338, 0.1902, 0.1826]], "relaxed_in": "r²SCAN", "starting_structure": "a calculated one from the Alexandria database"}, "values": {"band_gap_eV": 1.18, "gap_type": "indirect, but nearly direct", "least_direct_gap_eV": 1.21, "band_gap_with_spin_orbit_eV": null, "sizes_of_the_largest_moments_within_atomic_spheres_μB": {"Ir": 0.76, "O": 0.12}}, "ground_state": {"method": "r²SCAN", "program": "The DFT code, and the DFT code for spin–orbit coupling, in r²SCAN's locally collinear form", "energy_above_hull_meV_per_atom": 51, "band_gap_eV": 0.14, "band_gap_with_spin_orbit_eV": 0.11, "magnetic_order": "antiferromagnetic"}, "notes_on_the_results": {"notes": ["HSE06 can hold up moments and open a false gap in a compound of a 4d or 5d metal that is really a metal, as many ruthenates and molybdates are.", "HSE06 with spin–orbit coupling isn't set up here for magnets. The change that the coupling makes in r²SCAN would leave a gap of 1.14 eV, but what it does to this partly filled shell there needn't hold in HSE06.", "The remaining notes are on the crystal's structure and ground state.", "The crystal's relaxation began in space group R-3m with 18 atoms in the primitive cell, and didn't keep that symmetry.", "Against the structure on which the magnetic orders were first compared, the lowest one's relaxation strains the crystal by up to 1.1% and shifts atoms by up to 0.38 Å.", "The two runs' gaps are 0.11 eV with the coupling and 0.15 eV without it. The gap with the coupling is given as it stands, so its difference from the ground state's own gap includes the change of PAW data. The spins' common axis was held where it started, and another may be lower in energy.", "With spin–orbit coupling, Ir's spin density can point many ways within each atom, and r²SCAN has no unique form for that. The run with it takes the locally collinear form, which follows the spin's direction at each point. The gap and Ir's spin can depend strongly on that choice, and on the code. The projected form, which is the DFT code's default and takes only the spin along one axis, tends to give narrower gaps, and the multicollinear form wider ones. None is known to be the most accurate."]}, "run_times": {"this_property": ["HSE06 single point with band energies, 2 runs (72 atoms, 9 k-points, spin-polarised): 2.5 h (bands at 2 k-points) and 5.1 h (bands at 5 k-points) on 32 vCPUs (Intel Xeon)."]}}